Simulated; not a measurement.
{"material": "amorphous Ti₀.₆Zr₀.₄O₂ on 4H-SiC", "family": "amorphous insulators on GaN and silicon carbide", "design": {"channel": "4H-SiC", "host": "Ti", "guest": "Zr", "share": 0.4, "nitrogen": 0}, "what": "one cell of amorphous Ti₀.₆Zr₀.₄O₂", "formula": "Ti21Zr14O70", "method": "Quenched from the melt with the learned potential PET-MAD, which also gave the vibrations, and relaxed with its cell in r²SCAN (our DFT code). The gap with vibrations is from one snapshot, so its difference from the gap at rest is noisy. A gap is at Γ. It passes over one filled level for every 20 anions, and up to as many empty ones that are spread over fewer than ten atoms. The optical permittivity is from r²SCAN in VASP.", "check_against_measurements": {"summary": "Barriers for holes were compared with 18 photoemission values from three groups, mostly of simple oxides on GaN. A change of insulator within one group's values was 0.63 eV off, against 1.03 eV for predicting no change, but among the metal oxides alone it was hardly better than predicting no change. Barriers for electrons failed the same check (1.6 eV off, no better than no change), and oxynitrides, the interface's own dipole and the other properties are unchecked.", "properties": {"barrier for holes": {"bar": "missed, with an error in a change of 0.63 eV, where 0.5 was allowed and predicting no change gives 1.03", "least_change_taken_as_resolved": "0.65 eV"}}, "failed": {"barrier for electrons": "an error in a change of 1.63 eV, against a bar of 0.50 and 1.60 for predicting no change"}}, "known_limit": "Against 12 measured cases on GaN and SiC, ten of this method's conduction edges were within about 0.8 eV, as often high as low. MgO's was about 3 eV too low, and that of an oxide of Al and Ti 1.5 eV too high. So a change in the barrier for electrons between insulators was no better than predicting none.", "caveats": ["By our own rule, a cell is partly crystallised if its cations' strongest Bragg peak is over half a perfect crystal's. Glassy ones have 0.15 to 0.4 of it, and some lie between.", "The hybrid's gaps of these glasses can miss those of real films by about 2 eV either way. Silica's is 9.9 eV against a measured 8.9 (Afanas'ev and Stesmans, 2000), and MgO's barriers on GaN are 2.3 eV for holes and 0.1 for electrons, against a measured 1.2 and 2.8 (Supardan and colleagues, 2019)."], "quench_ps": 14.7, "partly_crystallised": false, "density_g_cm3": 4.171, "optical_permittivity_zz": 4.78, "gap_ev": {"r2scan": 3.454, "hse06": 4.564, "dielectric_dependent_pbe0": 4.94, "dielectric_dependent_pbe0_with_vibrations": 4.866}, "cations": {"Ti": {"anions_around": 5.381, "median_bond_angstrom": 1.919}, "Zr": {"anions_around": 6.214, "median_bond_angstrom": 2.131}}, "largest_force_left_ev_angstrom": 0.031, "structure_from_learned_potential": {"lattice_angstrom": [[11.083, 0.0, 0.0], [0.0, 11.083, 0.0], [0.0, 0.0, 11.083]], "sites_fractional": [["O", 0.2992, 0.3557, 0.9242], ["Ti", 0.0102, 0.1544, 0.9646], ["Zr", 0.5316, 0.177, 0.1574], ["O", 0.1182, 0.7778, 0.0033], ["Ti", 0.1677, 0.5448, 0.56], ["Ti", 0.7066, 0.2526, 0.6547], ["O", 0.3314, 0.4328, 0.7274], ["O", 0.701, 0.9136, 0.9067], ["O", 0.6719, 0.2686, 0.2265], ["O", 0.4581, 0.5854, 0.269], ["O", 0.6475, 0.0727, 0.0592], ["O", 0.8629, 0.2606, 0.6334], ["O", 0.4927, 0.2712, 0.6383], ["Zr", 0.6816, 0.8886, 0.0946], ["O", 0.6727, 0.4149, 0.6596], ["Zr", 0.822, 0.7595, 0.3424], ["Ti", 0.0368, 0.2169, 0.2992], ["Zr", 0.5953, 0.7706, 0.8353], ["Ti", 0.0281, 0.876, 0.5965], ["Ti", 0.7075, 0.4446, 0.8652], ["O", 0.1298, 0.8219, 0.4751], ["O", 0.5001, 0.8513, 0.6963], ["O", 0.459, 0.0495, 0.5535], ["O", 0.0031, 0.8457, 0.2682], ["O", 0.1842, 0.5565, 0.9027], ["Ti", 0.4916, 0.1983, 0.4764], ["Zr", 0.8587, 0.6471, 0.7456], ["O", 0.5163, 0.1023, 0.3319], ["O", 0.7802, 0.4084, 0.4031], ["Zr", 0.4294, 0.7246, 0.1677], ["O", 0.3499, 0.0966, 0.1675], ["O", 0.9008, 0.6073, 0.2671], ["O", 0.9755, 0.3648, 0.2634], ["O", 0.8636, 0.4758, 0.826], ["O", 0.8864, 0.1371, 0.3261], ["Zr", 0.2679, 0.2403, 0.065], ["O", 0.9975, 0.7864, 0.7377], ["Ti", 0.933, 0.9858, 0.212], ["Zr", 0.6911, 0.5254, 0.5024], ["O", 0.0824, 0.4674, 0.6732], ["O", 0.2574, 0.7702, 0.2136], ["O", 0.5445, 0.7774, 0.0156], ["O", 0.7462, 0.7253, 0.1526], ["Zr", 0.3632, 0.4403, 0.3057], ["Ti", 0.7637, 0.2573, 0.3538], ["O", 0.5347, 0.8676, 0.2306], ["O", 0.0738, 0.3105, 0.9844], ["O", 0.8856, 0.7063, 0.9358], ["O", 0.2094, 0.5151, 0.2185], ["Ti", 0.3766, 0.5353, 0.8821], ["O", 0.2985, 0.9279, 0.7931], ["O", 0.3132, 0.9574, 0.3689], ["O", 0.2524, 0.6709, 0.6262], ["O", 0.3533, 0.6138, 0.0353], ["O", 0.9941, 0.1269, 0.1246], ["Ti", 0.7654, 0.9296, 0.6065], ["O", 0.3389, 0.2294, 0.4177], ["Ti", 0.4341, 0.4313, 0.588], ["Zr", 0.5041, 0.9235, 0.4052], ["O", 0.4451, 0.2017, 0.9957], ["O", 0.433, 0.6653, 0.8049], ["O", 0.9161, 0.0133, 0.5937], ["Ti", 0.4093, 0.7163, 0.6231], ["O", 0.4249, 0.7784, 0.476], ["O", 0.6676, 0.9242, 0.4816], ["O", 0.6587, 0.265, 0.8331], ["O", 0.7192, 0.0659, 0.7056], ["O", 0.0325, 0.9939, 0.8705], ["O", 0.1165, 0.0377, 0.301], ["O", 0.1286, 0.013, 0.6402], ["Ti", 0.28, 0.1115, 0.3125], ["Zr", 0.1405, 0.388, 0.8277], ["Ti", 0.4264, 0.0105, 0.7187], ["O", 0.7425, 0.7995, 0.7078], ["O", 0.5148, 0.4444, 0.8847], ["O", 0.6819, 0.6753, 0.4028], ["O", 0.3201, 0.1501, 0.7513], ["O", 0.0293, 0.5597, 0.0932], ["O", 0.6827, 0.6127, 0.8232], ["O", 0.8507, 0.1465, 0.9137], ["O", 0.8349, 0.5871, 0.5838], ["O", 0.7329, 0.467, 0.0258], ["O", 0.1907, 0.2507, 0.2337], ["Ti", 0.989, 0.8441, 0.9333], ["Ti", 0.1914, 0.0476, 0.8021], ["Ti", 0.177, 0.6286, 0.0529], ["Zr", 0.8453, 0.596, 0.0792], ["O", 0.296, 0.4616, 0.489], ["O", 0.0784, 0.2339, 0.457], ["O", 0.6708, 0.205, 0.4884], ["O", 0.4157, 0.3296, 0.1797], ["O", 0.8889, 0.8209, 0.5076], ["O", 0.7818, 0.9305, 0.2584], ["Ti", 0.7032, 0.0856, 0.8798], ["Ti", 0.043, 0.5133, 0.2709], ["O", 0.5079, 0.5797, 0.5904], ["O", 0.509, 0.3879, 0.4388], ["Ti", 0.1687, 0.8689, 0.3259], ["O", 0.1922, 0.11, 0.9649], ["Zr", 0.4527, 0.2683, 0.8304], ["Zr", 0.0151, 0.1666, 0.6091], ["O", 0.0782, 0.5619, 0.4258], ["O", 0.8957, 0.9178, 0.059], ["O", 0.5253, 0.0767, 0.8238], ["O", 0.0863, 0.2162, 0.7694]]}, "structure_after_r2scan": {"lattice_angstrom": [[11.014, -0.025, 0.042], [-0.025, 11.15, -0.058], [0.042, -0.058, 11.029]], "sites_fractional": [["O", 0.2906, 0.3503, 0.9035], ["Ti", 0.0035, 0.1491, 0.976], ["Zr", 0.5306, 0.1794, 0.1577], ["O", 0.1244, 0.7789, 0.9939], ["Ti", 0.1719, 0.5609, 0.5832], ["Ti", 0.7269, 0.2491, 0.6631], ["O", 0.2911, 0.4746, 0.7114], ["O", 0.7073, 0.9112, 0.9053], ["O", 0.6707, 0.2766, 0.2086], ["O", 0.4681, 0.5877, 0.2686], ["O", 0.6436, 0.0677, 0.0591], ["O", 0.8814, 0.2594, 0.6245], ["O", 0.4505, 0.2865, 0.64], ["Zr", 0.6901, 0.89, 0.0936], ["O", 0.6755, 0.4052, 0.6644], ["Zr", 0.8181, 0.754, 0.348], ["Ti", 0.0139, 0.2202, 0.2903], ["Zr", 0.608, 0.7612, 0.8317], ["Ti", 0.0343, 0.8724, 0.5942], ["Ti", 0.7082, 0.4418, 0.8637], ["O", 0.1343, 0.8335, 0.4681], ["O", 0.51, 0.851, 0.6989], ["O", 0.4511, 0.0529, 0.555], ["O", 0.0107, 0.8151, 0.2585], ["O", 0.1849, 0.5532, 0.9192], ["Ti", 0.4799, 0.2056, 0.4865], ["Zr", 0.8808, 0.6248, 0.7408], ["O", 0.548, 0.1187, 0.3394], ["O", 0.7605, 0.3965, 0.4015], ["Zr", 0.4444, 0.7222, 0.1624], ["O", 0.3484, 0.108, 0.1773], ["O", 0.8916, 0.5983, 0.2792], ["O", 0.9911, 0.378, 0.2912], ["O", 0.8706, 0.4557, 0.8293], ["O", 0.8677, 0.1644, 0.3528], ["Zr", 0.2693, 0.2477, 0.0612], ["O", 0.0064, 0.7819, 0.7387], ["Ti", 0.948, 0.9574, 0.1981], ["Zr", 0.6816, 0.5182, 0.5051], ["O", 0.0553, 0.5227, 0.6988], ["O", 0.2655, 0.7637, 0.1988], ["O", 0.5594, 0.7716, 0.014], ["O", 0.7489, 0.7258, 0.1584], ["Zr", 0.3688, 0.4462, 0.3056], ["Ti", 0.7259, 0.2472, 0.3582], ["O", 0.5407, 0.8728, 0.2291], ["O", 0.0569, 0.3079, 0.9803], ["O", 0.8915, 0.6952, 0.9341], ["O", 0.2138, 0.519, 0.2298], ["Ti", 0.3668, 0.5378, 0.8777], ["O", 0.3002, 0.9216, 0.8013], ["O", 0.3124, 0.9653, 0.3587], ["O", 0.2508, 0.6973, 0.6234], ["O", 0.362, 0.6115, 0.0345], ["O", 0.9683, 0.1264, 0.1364], ["Ti", 0.7713, 0.923, 0.6069], ["O", 0.3407, 0.231, 0.4014], ["Ti", 0.4134, 0.4414, 0.5896], ["Zr", 0.5069, 0.9357, 0.4021], ["O", 0.4416, 0.1975, 0.9952], ["O", 0.4364, 0.6663, 0.805], ["O", 0.9242, 0.0075, 0.5898], ["Ti", 0.415, 0.7241, 0.6221], ["O", 0.4313, 0.79, 0.4769], ["O", 0.6698, 0.92, 0.4809], ["O", 0.6606, 0.2615, 0.8371], ["O", 0.7319, 0.0617, 0.7081], ["O", 0.031, 0.9935, 0.8719], ["O", 0.1083, 0.0131, 0.2718], ["O", 0.134, 0.0087, 0.6471], ["Ti", 0.2542, 0.1164, 0.3115], ["Zr", 0.1155, 0.3968, 0.8292], ["Ti", 0.427, 0.0048, 0.7211], ["O", 0.7553, 0.7955, 0.7083], ["O", 0.5045, 0.441, 0.8652], ["O", 0.6787, 0.6696, 0.4091], ["O", 0.3238, 0.1386, 0.7585], ["O", 0.0348, 0.5746, 0.1105], ["O", 0.6933, 0.6032, 0.8127], ["O", 0.851, 0.1452, 0.9135], ["O", 0.8303, 0.5787, 0.582], ["O", 0.7279, 0.4766, 0.0243], ["O", 0.1702, 0.2412, 0.2154], ["Ti", 0.9959, 0.8325, 0.9158], ["Ti", 0.1934, 0.0413, 0.8086], ["Ti", 0.1837, 0.6378, 0.0651], ["Zr", 0.8473, 0.5955, 0.0872], ["O", 0.2856, 0.4675, 0.4842], ["O", 0.1016, 0.1876, 0.4325], ["O", 0.6546, 0.2075, 0.5171], ["O", 0.4096, 0.3363, 0.1723], ["O", 0.8935, 0.8142, 0.5093], ["O", 0.7976, 0.9303, 0.2604], ["Ti", 0.704, 0.0791, 0.88], ["Ti", 0.0482, 0.5284, 0.2905], ["O", 0.5044, 0.5827, 0.5904], ["O", 0.5046, 0.3919, 0.4438], ["Ti", 0.1738, 0.8631, 0.3137], ["O", 0.1847, 0.1127, 0.97], ["Zr", 0.4575, 0.2615, 0.8322], ["Zr", 0.0283, 0.1588, 0.5958], ["O", 0.0832, 0.5801, 0.4453], ["O", 0.8985, 0.9056, 0.0499], ["O", 0.5316, 0.0761, 0.819], ["O", 0.1029, 0.2362, 0.7436]]}, "run_times": ["r²SCAN and HSE06 on the channel's crystal in our DFT code (8 atoms): 8 s on 16 vCPUs (Intel Xeon).", "melt, quench and vibrations of the glass with PET-MAD, 6 runs (105 atoms): 2,243 to 2,755 s each on 4 vCPUs (AMD EPYC).", "r²SCAN relaxation of the glass in our DFT code, 6 runs (105 atoms): 144 to 437 s each on 16 vCPUs (AMD EPYC, Intel Xeon).", "levels of the glass in our DFT code, once with HSE06 and twice with dielectric-dependent PBE0, 6 runs (105 atoms): 324 to 544 s each on 16 vCPUs (AMD EPYC, Intel Xeon).", "melt and quench of the insulator on the channel with PET-MAD, 10 runs (276 atoms): 504 to 1,427 s each on 16 vCPUs (AMD EPYC, Intel Xeon).", "r²SCAN relaxation of the stack in our DFT code, 10 runs (372 atoms): 204 to 576 s each on 16 vCPUs (Intel Xeon)."]}